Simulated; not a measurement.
{"formula": "ZrVMo14", "space_group": "Cmmm", "property": "orbital make-up of the electronic states", "method": {"name": "r²SCAN, with Löwdin's projections of the states", "program": "our DFT code", "known_error": "In our tests on 61 crystals, our DFT code and VASP agreed within 0.05 eV on a centre and 1 point on a share nine times in ten, but another choice of orbitals often changes a share by 10 to 60% of itself, and typically moves a centre by 0.1 eV, or by 0.3 for an early metal's d and 0.7 for a metal's p."}, "notes": ["Our DFT code projects the states on free atoms' orbitals, made orthogonal by Löwdin's method, and our own script averages over energy, so counts and shares are approximate.", "A shell's centre is the mean energy of the middle 80% of its filled states, over all its element's atoms, and its marks are the means around their 10% and 90% points. Its count includes its share of the bonds, so a formally empty shell has one too.", "Energies are from the Fermi level, and states are counted down to −17 eV. A shell may have gaps between its marks, so its centre is a mean and needn't be a level. Weight in a distant band can pull a mark far out, and the centre too.", "Densities of states are of both spins, and are converged to about 5%, except beside narrow peaks and in dips. Those at the Fermi level are averaged over about 0.1 eV, so beside a steep edge they take in its tail.", "The rest of the states lies in shells that aren't named, such as most elements' outer s, or in no orbital, as between the atoms. Most metals' empty p shells aren't projected on, so their neighbours' counts and shares take in part of that weight."], "structure": {"cell": {"a": 6.314, "b": 8.947, "c": 8.942}, "sites": [["Zr", "2a", 0, 0, 0], ["V", "2b", 0.5, 0, 0], ["Mo", "2c", 0.5, 0, 0.5], ["Mo", "2d", 0, 0, 0.5], ["Mo", "4e", 0.25, 0.25, 0], ["Mo", "4f", 0.25, 0.25, 0.5], ["Mo", "8n", 0, 0.2516, 0.2506], ["Mo", "8o", 0.2539, 0, 0.2548]], "relaxed_in": "r²SCAN", "starting_structure": "a calculated one from the Alexandria database"}, "values": {"filled_shells": {"Zr 4d": {"electrons_per_atom": 3.2, "centre_eV": -2.33, "lower_mark_eV": -4.3, "upper_mark_eV": -0.7}, "V 3d": {"electrons_per_atom": 3.8, "centre_eV": -1.74, "lower_mark_eV": -3.6, "upper_mark_eV": -0.6}, "Mo 4d": {"electrons_per_atom": 5.2, "centre_eV": -2.73, "lower_mark_eV": -4.5, "upper_mark_eV": -1.0}}, "states_at_the_fermi_level_per_eV_per_atom": 0.52, "mean_states_per_eV_per_atom_in_ranges_from_the_fermi_level": {"−1.5 to 0 eV": 0.85, "−0.3 to 0 eV": 0.47, "0 to 0.3 eV": 0.61, "0 to 1.5 eV": 0.86}, "shares_at_the_fermi_level_percent": {"Mo 4d": 75, "V 3d": 8, "Zr 4d": 3, "the rest": 15}, "states_at_the_fermi_level_per_eV_per_atom_of_its_element": {"Zr 4d": 0.25, "V 3d": 0.62, "Mo 4d": 0.44}}, "ground_state": {"method": "r²SCAN", "program": "our DFT code", "energy_above_hull_meV_per_atom": 38, "magnetic_order": "none"}, "notes_on_the_results": {"notes": ["Within 1.5 eV of the Fermi level the density of states, per eV and atom and averaged over about 0.1 eV, is highest (1.51) at the lower end of that range. Within 1.5 eV of the Fermi level it is lowest (0.45) at −0.20 eV."]}, "run_times": {"this_property": ["Our DFT code, r²SCAN single point with density of states (16 atoms, 196 k-points, 1,352-point k-mesh for the density of states): 51 s on 16 vCPUs (AMD EPYC)."]}}